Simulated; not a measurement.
{"step": "SiClF2* → SiClF* + F*", "face": "CoSi(100)", "about": "Part of a network of reactions for the thermal atomic layer deposition of CoSi on itself. The slab was cut from the crystal at rev-vdW-DF2's lattice (a = 4.419 Å), and is 7.5 Å thick, with its lowest 50% of atoms held and Co and Si outermost. In rev-vdW-DF2 it had the lowest surface energy, by only 1 to 3%, of 29 endings of 6 low-index faces that aren't polar, each in its smallest cell, at chemical potentials midway between those of the film's equilibria with its two neighbouring solids. In rev-vdW-DF2's tests of this slab with Cl, CO and an adatom, a finer k-mesh than the energies' moved an energy of adsorption by up to 0.008 eV (0.5%), a wider cell (where the site was the same) by 0.005 eV (0.3%), and more held layers by 0.01 eV (0.7%), where the percentages are of those energies' mean size. The clean slab has no moment in rev-vdW-DF2, but r²SCAN+rVV10 has a magnetic state that is 20 meV an atom lower, which isn't used.", "method": "Plane-wave PAW DFT in our DFT code. rev-vdW-DF2 made the structures and vibrations, from starts that learned potentials proposed, and r²SCAN+rVV10, optB88-vdW and RPBE are single points on those structures. optB88-vdW is close kin to rev-vdW-DF2, so their agreement shows little, and RPBE has no dispersion, so it binds large fragments too weakly. A star marks what is adsorbed. Each fragment is alone in its cell on a clean face, where a film that grows is crowded and rough. Energies are electronic, with no zero-point energy unless they say so. The slab is Co48Si48, with its lowest 48 atoms held, in a cell of 1.17 nm² by 25 Å, with a dipole correction. Its k-mesh is 2×2 shifted for structures and 3×3 for energies, which are extrapolated from a Gaussian smearing of 0.2 eV. Each energy had a search for lower electronic states. rev-vdW-DF2's also tested for a magnet, and the other methods have spin only where it found one. Wavenumbers are with the slab held still, so by the reduced mass the stretch of a bond to one of its atoms is too low, by up to about half where that atom is much the lighter. Reactants and products are each at their lowest found, and apart, from runs that aren't among those timed here. Atoms count as bonded within 1.22 times the sum of their covalent radii plus 0.1 Å, and hollows of different stacking aren't told apart.", "search": "The learned potential PET-MAD began 18 scans and 40 guesses with the bonds half made, and refined the lowest, which it also tried at 24 other places. Another learned potential climbed from 32 copies of the lowest tops. DFT tried 4 of the lowest paths, and a lower one may exist. Moves between sites and conformers are taken to be faster than the step. One calculator jumped between all these structures, which is the likely cause of any warning on its trajectory's energy.", "known_errors": ["Against 15 barriers of small molecules on Ru, Rh, Ir and NiAl, derived from measurements (three are those of functionals that match molecular beams, one of them RPBE), the mean absolute error was 0.41 eV (46% of the mean size) in rev-vdW-DF2, 0.50 (55%) in r²SCAN+rVV10, 0.35 (39%) in optB88-vdW and 0.16 (18%) in RPBE. On average rev-vdW-DF2 put the 7 from the gas 0.56 eV (77%) too low, the 5 splittings on the surface 0.29 eV (31%) too low and the 3 recombinations 0.28 eV (22%) too high. In rev-vdW-DF2, 29 differences between them of over 0.2 eV (0.87 on average) were 58% off, and 86% had the right sign. So rev-vdW-DF2 missed our pass mark (0.2 eV and 25%, with differences under 50% off and 85% right in sign). RPBE met it. Trends between faces are barely tested. No measured case had a halogen, a precursor or a large ligand, or was on Mo or a silicide.", "A random 162 steps were searched again on PET-MAD alone, about three times as hard and from another seed. In rev-vdW-DF2 its top was over 0.1 eV lower (about 14% of a typical barrier) in 24, and that much higher in 11. Only 10 of the lower ones were converged saddles that lead to the products, and those were at most 0.5 eV lower.", "As a test of the program alone, VASP made r²SCAN+rVV10 single points on the same structures for 1099 steps of smaller fragments without spin. Its barriers differed from our DFT code's by a mean 0.004 eV (0.6% of their mean size), and by at most 0.03."], "outcome": "In DFT a rough band between a minimum of the reactants and one of the products showed no saddle above both, so the top is the highest minimum on it.", "top_above_the_reactants_eV": {"rev-vdW-DF2": 0.51, "r²SCAN+rVV10": 0.52, "optB88-vdW": 0.5, "RPBE": 0.41, "range": "0.11 eV, 23% of their mean size (0.02 eV without RPBE)"}, "reaction_energy_eV": {"rev-vdW-DF2": 0.58, "r²SCAN+rVV10": 0.49, "optB88-vdW": 0.68, "RPBE": 0.65, "range": "0.19 eV, 32% of their mean size (0.19 eV without RPBE)", "signs": "agree"}, "rates": {"about": "By transition-state theory, at kT/h over the highest in free energy of the top and the two sides, with no tunnelling, diffusion or count of equivalent paths. Where two fragments meet, a constant is per site, and is to be multiplied by both coverages. The adsorbate's atoms vibrate harmonically on a rigid slab, with imaginary modes and those under 50 cm⁻¹ raised to that, which understates the entropy of what is loosely bound.", "°C": [200, 300, 400], "forward": {"rev-vdW-DF2_zero_point_change_to_the_top_eV": -0.01, "rev-vdW-DF2_prefactor_over_the_top_at_300_°C_per_s": "4.3e+13", "log10_rate_constant_per_s": {"rev-vdW-DF2": [7.0, 8.2, 9.0], "r²SCAN+rVV10": [8.1, 9.0, 9.7], "optB88-vdW": [6.0, 7.3, 8.3], "RPBE": [6.3, 7.6, 8.5], "range": [2.1, 1.7, 1.4], "range_without_RPBE": [2.1, 1.7, 1.4]}}, "backward": "In every method its free energy only falls, so it's at the theory's ceiling of kT/h, about 1e13 per s."}, "in_rev-vdW-DF2": {"apart": {"SiClF2*": "Si to 1 Co; Cl to 1 Co", "F*": "F to 1 Si", "SiClF*": "Si to 2 Co and 1 Si; Cl to 1 Co"}, "along_the_path": {"before": {"eV_against_the_top_on_the_structures_mesh": -0.52, "parting_Si2–F3_Å": 1.61, "bonded": "Si to 1 Co; Cl to 1 Co"}, "top": {"eV_against_the_top_on_the_structures_mesh": 0.0, "parting_Si2–F3_Å": 2.92, "bonded": "Si to 1 Co; F to 1 Si"}, "after": {"eV_against_the_top_on_the_structures_mesh": 0.0, "parting_Si2–F3_Å": 2.92, "bonded": "Si to 1 Co; F to 1 Si"}}, "at_the_top": {"bonds_to_the_slab_Å": {"Si2–Co(s)": [2.09], "F3–Si(s)": [1.66]}, "own_bonds_Å": {"F1–Si2": 1.61, "Si2–Cl4": 2.06}, "bader_charge_e": -0.63, "bader_charges_e": {"F1": -0.85, "Si2": 1.82, "F3": -0.87, "Cl4": -0.72}, "work_function_eV": {"clean": 4.79, "with_it": 5.14}, "d_band_centre_of_the_bonded_atoms_when_clean_eV": -1.05, "largest_move_of_a_slab_atom_Å": 0.15, "wavenumbers_cm-1": "17i 26 44 123 134 151 191 233 307 544 564 844", "structure_Å": "F1 0.00 0.00 3.10; Si2 -0.87 -0.88 2.07; F3 -3.50 0.36 1.74; Cl4 -1.87 -2.16 3.33; Co(s) -0.92 -0.71 -0.01; Si(s) -3.05 0.32 0.14"}}, "notes": ["Another path has a saddle in rev-vdW-DF2, at +0.24 eV from this top.", "In rev-vdW-DF2, optB88-vdW, RPBE the top lies below the reactants or the products, so the barrier is only the rise to the higher of those."], "run_times": ["a search for a fragment's poses with the learned potential PET-MAD (100 atoms): 487 s on 16 vCPUs (AMD EPYC).", "a search for a step's saddles with the learned potential PET-MAD (100 atoms): 686 s on 16 vCPUs (AMD EPYC).", "rev-vdW-DF2 search for a saddle and its ends in our DFT code, with the learned potential PET-MAD choosing the steps, 2 runs (100 atoms): 454 to 1,883 s each on 16 vCPUs (AMD EPYC).", "rev-vdW-DF2 relaxation of a slab in our DFT code (96 atoms): 26 s on 16 vCPUs (AMD EPYC).", "rev-vdW-DF2 single point on a slab in our DFT code, with a search for lower electronic states, 3 runs (96 to 100 atoms): 18 to 519 s each on 16 vCPUs (AMD EPYC).", "r²SCAN+rVV10 single point on a slab in our DFT code, with a search for lower electronic states, 2 runs (96 to 100 atoms): 133 to 173 s each on 16 vCPUs (AMD EPYC).", "optB88-vdW single point on a slab in our DFT code, with a search for lower electronic states, 2 runs (96 to 100 atoms): 42 to 114 s each on 16 vCPUs (AMD EPYC, Intel Xeon).", "RPBE single point on a slab in our DFT code, with a search for lower electronic states, 2 runs (96 to 100 atoms): 36 to 43 s each on 16 vCPUs (AMD EPYC).", "searches for saddles and their ends with a learned potential, and not DFT (100 atoms): 33 s on one shared H100.", "rev-vdW-DF2 force constants of an adsorbate by finite differences in our DFT code (100 atoms): 330 s on 16 vCPUs (AMD EPYC)."]}